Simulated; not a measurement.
{"formula": "Zr4NbRu5", "space_group": "P4/mmm", "property": "Bader charges", "method": {"name": "r²SCAN, with Bader's analysis of the density", "program": "our DFT code", "known_error": "In our tests on over 100 crystals, our DFT code's and VASP's mean charges of an element differed by 0.01 e in the median, and by about 0.3 e at most, in perchlorates, where our DFT code's match a calculation with all the electrons."}, "notes": ["Sites are numbered by element in the order of the structure's list, and are given only where an element's atoms differ by 0.05 e or more.", "A Bader charge is not an oxidation state: in a salt it's usually smaller, and in an alloy it also counts how the atoms share the space.", "Our own script averages the atoms' charges, and gives any maximum of the density on a bond between two like atoms of a non-metal or metalloid to those atoms.", "Electrons between the atoms, as in an electride, count as an atom's unless the density has a maximum there."], "caution": "The crystal's structure or ground state is in some doubt; see the notes after the results.", "structure": {"cell": {"a": 3.238, "c": 16.173}, "sites": [["Zr", "2g", 0, 0, 0.1975], ["Zr", "2g", 0, 0, 0.3991], ["Nb", "1a", 0, 0, 0], ["Ru", "1d", 0.5, 0.5, 0.5], ["Ru", "2h", 0.5, 0.5, 0.0949], ["Ru", "2h", 0.5, 0.5, 0.2976]], "relaxed_in": "r²SCAN", "starting_structure": "a calculated one from the Alexandria database"}, "values": {"mean_charges_e": {"Zr": 1.55, "Nb": 1.15, "Ru": -1.47}, "charges_of_unlike_sites_e": {"Ru1": -1.55, "Ru2": -1.34, "Ru3": -1.55}, "mean_basin_volumes_Å3": {"Zr": 12.9, "Nb": 13.7, "Ru": 20.8}}, "ground_state": {"method": "r²SCAN", "program": "our DFT code", "energy_above_hull_meV_per_atom": 23, "magnetic_order": "ferromagnetic", "kind_of_order_is_decided_in_this_method": false}, "notes_on_the_results": {"notes": ["The remaining notes are on the crystal's structure and ground state.", "The magnetic order is undecided, since the lowest states are too close to rank with confidence. DFT often gives a metal weak moments that the real one lacks, so this one's may not be real."]}, "run_times": {"this_property": ["Our DFT code, r²SCAN single point with Bader charges (10 atoms, 484 k-points, spin-polarised): 1.8 min on 4 vCPUs (AMD EPYC)."]}}